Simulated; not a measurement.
{"formula": "TaPt8Zn2", "space_group": "C2/m", "property": "orbital make-up of the electronic states", "method": {"name": "r²SCAN, with Löwdin's projections of the states", "program": "our DFT code", "known_error": "In our tests on 61 crystals, our DFT code and VASP agreed within 0.05 eV on a centre and 1 point on a share nine times in ten, but another choice of orbitals often changes a share by 10 to 60% of itself, and typically moves a centre by 0.1 eV, or by 0.3 for an early metal's d and 0.7 for a metal's p."}, "notes": ["Our DFT code projects the states on free atoms' orbitals, made orthogonal by Löwdin's method, and our own script averages over energy, so counts and shares are approximate.", "A shell's centre is the mean energy of the middle 80% of its filled states, over all its element's atoms, and its marks are the means around their 10% and 90% points. Its count includes its share of the bonds, so a formally empty shell has one too.", "In our tests against measurement (in arXiv:1505.05245 and arXiv:2007.11150), r²SCAN put the d states of Zn and Cd 1.6 to 3.2 eV too high.", "Energies are from the Fermi level, and states are counted down to −12 eV, or −17 for Ta 5d and Zn 3d. A shell may have gaps between its marks, so its centre is a mean and needn't be a level. Weight in a distant band can pull a mark far out, and the centre too.", "Densities of states are of both spins, and are converged to about 5%, except beside narrow peaks and in dips. Those at the Fermi level are averaged over about 0.1 eV, so beside a steep edge they take in its tail.", "The rest of the states lies in shells that aren't named, such as most elements' outer s, or in no orbital, as between the atoms. Most metals' empty p shells aren't projected on, so their neighbours' counts and shares take in part of that weight.", "These states are calculated without spin–orbit coupling, which would split Pt 5d and Ta 5d."], "structure": {"cell": {"a": 14.049, "b": 3.976, "c": 6.243, "beta": 107.36}, "sites": [["Ta", "2a", 0, 0, 0], ["Pt", "4i", 0.0974, 0, 0.4523], ["Pt", "4i", 0.1822, 0, 0.9265], ["Pt", "4i", 0.3626, 0, 0.8146], ["Pt", "4i", 0.4539, 0, 0.2746], ["Zn", "4i", 0.278, 0, 0.3628]], "relaxed_in": "r²SCAN", "starting_structure": "a calculated one from the Alexandria database"}, "values": {"filled_shells": {"Ta 5d": {"electrons_per_atom": 3.8, "centre_eV": -3.8, "lower_mark_eV": -6.4, "upper_mark_eV": -0.7}, "Pt 5d": {"electrons_per_atom": 9.0, "centre_eV": -3.49, "lower_mark_eV": -6.1, "upper_mark_eV": -1.0}, "Zn 3d": {"electrons_per_atom": 10.0, "centre_eV": -7.3, "lower_mark_eV": -7.6, "upper_mark_eV": -6.1}}, "states_at_the_fermi_level_per_eV_per_atom": 0.7, "mean_states_per_eV_per_atom_in_ranges_from_the_fermi_level": {"−1.5 to 0 eV": 0.84, "−0.3 to 0 eV": 0.89, "0 to 0.3 eV": 0.54, "0 to 1.5 eV": 0.39}, "shares_at_the_fermi_level_percent": {"Pt 5d": 73, "Ta 5d": 9, "the rest": 17}, "states_at_the_fermi_level_per_eV_per_atom_of_its_element": {"Ta 5d": 0.73, "Pt 5d": 0.7, "Zn 3d": 0.014}}, "ground_state": {"method": "r²SCAN", "program": "our DFT code", "energy_above_hull_meV_per_atom": 89, "magnetic_order": "none"}, "notes_on_the_results": {"notes": ["Within 1.5 eV of the Fermi level the density of states, per eV and atom and averaged over about 0.1 eV, is highest (1.09) at the lower end of that range. Within 1.5 eV of the Fermi level it is lowest (0.24) at +1.30 eV."]}, "run_times": {"this_property": ["Our DFT code, r²SCAN single point with density of states (11 atoms, 486 k-points, 3,179-point k-mesh for the density of states): 2.0 min on 16 vCPUs (Intel Xeon)."]}}